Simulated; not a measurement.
{"formula": "Al4GeO8", "space_group": "C2/m", "property": "Seebeck coefficient against doping and temperature", "of": {"carriers": "electrons"}, "method": {"name": "Boltzmann equation at a constant relaxation time, on HSE06's bands with spin–orbit coupling, as our own script fitted them to its levels and r²SCAN's", "program": "The DFT code and BoltzTraP2 26.3.1"}, "notes": ["BoltzTraP2 interpolated the bands from 193 k-points that symmetry leaves distinct, and misses further points near the edges by about 1 meV.", "Each mass is that of one parabolic band with as many electrons and the same conductivity or Seebeck coefficient.", "The values without an axis are for grains of all orientations side by side. In so low a symmetry the axes are the conductivity's principal ones, which are found anew at each doping and temperature.", "While one sign of carrier conducts, the coefficient depends on how the relaxation time changes with energy, and not on its length. The second set of values has scattering in proportion to the density of states, which in doped crystals missed measurements by more, nearly always falling short, and sometimes had the wrong sign.", "The highest power factor is sought among the dopings of 10¹⁷ to 10²¹ per cm³ that give the coefficient the carriers' own sign, and leave the Fermi level within 0.5 eV of the gap.", "Doping only moves the Fermi level in the static crystal's bands, which is crude at 10²¹ per cm³. Phonon drag and polarons are left out, and whether the crystal can be so doped or so heated isn't calculated.", "The remaining notes are on the crystal's structure and ground state.", "The gap in r²SCAN is typically 20 to 30% too narrow, by our tests."], "caution": "Some of these results are doubtful; see the notes after them.", "values": {"net_doping_per_cm3": [1e+18, 1e+19, 1e+20, 1e+21], "seebeck_coefficient_microvolt_per_K": {"300 K": [-382, -193, -58, null], "600 K": [-472, -277, -109, null], "900 K": [-526, -329, -149, null]}, "seebeck_coefficient_with_scattering_by_density_of_states_microvolt_per_K": {"300 K": [-332, -151, -36, null], "600 K": [-422, -230, -72, null], "900 K": [-474, -278, -104, null]}, "seebeck_coefficient_by_axis_microvolt_per_K": {"best conducting": {"300 K": [-382, -194, -60, null], "600 K": [-474, -279, -112, null], "900 K": [-529, -333, -153, null]}, "second": {"300 K": [-381, -192, -58, null], "600 K": [-470, -276, -107, null], "900 K": [-523, -326, -146, null]}, "third": {"300 K": [-381, -192, -58, null], "600 K": [-470, -276, -107, null], "900 K": [-523, -327, -146, null]}}, "conductivity_over_relaxation_time_1e18_per_ohm_m_s": {"300 K": [0.067, 0.66, 6.3, null], "600 K": [0.065, 0.64, 6.1, null], "900 K": [0.062, 0.62, 6.0, null]}, "conductivity_over_relaxation_time_by_axis_1e18_per_ohm_m_s": {"best conducting": {"300 K": [0.079, 0.79, 7.6, null], "600 K": [0.078, 0.77, 7.5, null], "900 K": [0.076, 0.76, 7.4, null]}, "second": {"300 K": [0.063, 0.63, 5.9, null], "600 K": [0.061, 0.6, 5.7, null], "900 K": [0.058, 0.58, 5.5, null]}, "third": {"300 K": [0.057, 0.57, 5.3, null], "600 K": [0.055, 0.55, 5.2, null], "900 K": [0.053, 0.52, 5.0, null]}}, "fermi_level_above_the_conduction_band_bottom_eV": {"300 K": [-0.05, 0.02, 0.18, null], "600 K": [-0.15, -0.03, 0.17, null], "900 K": [-0.28, -0.1, 0.14, null]}, "conductivity_mass_in_electron_masses": {"300 K": [0.42, 0.43, 0.45, null], "600 K": [0.44, 0.44, 0.46, null], "900 K": [0.45, 0.45, 0.47, null]}, "seebeck_mass_in_electron_masses": {"300 K": [0.42, 0.42, 0.43, null], "600 K": [0.42, 0.42, 0.43, null], "900 K": [0.43, 0.43, 0.43, null]}, "highest_power_factor_over_relaxation_time_1e10_W_per_m_K2_s": {"300 K": 2.7, "600 K": 7.4, "900 K": 13}, "doping_at_that_power_factor_per_cm3": {"300 K": 2e+19, "600 K": 7e+19, "900 K": 1e+20}, "seebeck_coefficient_at_that_power_factor_microvolt_per_K": {"300 K": -131, "600 K": -135, "900 K": -139}, "gap_of_these_bands_eV": 5.95}, "structure": {"cell": {"a": 11.731, "b": 2.911, "c": 9.144, "beta": 124.61}, "sites": [["Al", "4i", 0.2396, 0, 0.6357], ["Al", "4i", 0.4622, 0, 0.2856], ["Ge", "2a", 0, 0, 0], ["O", "4i", 0.1072, 0, 0.69], ["O", "4i", 0.1651, 0, 0.2205], ["O", "4i", 0.3557, 0, 0.5403], ["O", "4i", 0.4386, 0, 0.0773]], "relaxed_in": "r²SCAN", "starting_structure": "a calculated one, made by putting other elements into a structure from the Materials Project or the Crystallography Open Database and relaxing it with the learned potential PET-OMat"}, "ground_state": {"method": "r²SCAN", "program": "dft", "energy_above_hull_meV_per_atom": 16, "magnetic_order": "none"}, "notes_on_the_results": {"notes": ["The bands are r²SCAN's, corrected by a fit to HSE06's own levels at 61 k-points. Near the edges the fit misses a point that is left out of it by about 2 meV, on average.", "The bands have a gap of 5.95 eV, against a gap of 4.81 eV in r²SCAN with spin–orbit coupling.", "Within 0.3 eV of their bottom, the conduction bands have minima at Γ (one valley).", "A null Seebeck coefficient at one doping is where the Fermi level would lie over 0.5 eV beyond the gap, which wasn't calculated."], "on_the_method": {"known_error": "In our only tests with gaps over 1 eV in r²SCAN, on three oxides and TiCoSb, whose gaps reach 2.2 eV, it fell short of all 14 measured coefficients, typically by a third."}}, "run_times": {"this_property": ["r²SCAN+SOC single point with band energies, 5 runs (13 atoms, 80 k-points): from 8 s (bands at 14 k-points) to 14 s (bands at 85 k-points) on 16 vCPUs (AMD EPYC), summing to 57 s.", "Gaussian-process model of a hybrid's correction to the bands, 3 runs: 1 s each on 4 vCPUs, summing to 3 s.", "HSE06+SOC single point with band energies, 2 runs (13 atoms, 36 k-points, light settings): 71 s (bands at 20 k-points) and 77 s (bands at 28 k-points) on 16 vCPUs (AMD EPYC).", "BoltzTraP2, band interpolation and Boltzmann transport (13 atoms, 6 bands, 193 irreducible k-points): 5 s on 4 vCPUs (AMD EPYC).", "BoltzTraP2, band interpolation and search for valleys (13 atoms, 6 bands, 193 irreducible k-points): 4 s on 4 vCPUs (AMD EPYC).", "Together these used 55 vCPU-minutes."]}}